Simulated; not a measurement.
{"formula": "Cd2MnBr6", "space_group": "P-31m", "property": "magnetocrystalline anisotropy and orbital moments", "method": {"name": "r²SCAN with spin–orbit coupling, in the projected form, by second variation", "program": "dft", "known_error": "On insulators with first-row d³ or high-spin d⁵ ions in our tests, it missed the measured anisotropy by up to 0.35 meV per magnetic atom. On eight of those in the DFT code, second variation missed by up to 0.13 meV, which was half of that crystal's measured value, and gave the wrong sign for one with a tiny anisotropy. r²SCAN has no unique form for spins that can tilt. On 60 random magnets with small cells, in the DFT code but with older PAW data and coarser k-meshes, the spin–orbit part in its multicollinear form, which we trust less, differed from the projected form's by a median of 21%, and had the other sign for 6. In the projected form, second variation came within 10% of self-consistent runs for 56 of the 58 of those that had both."}, "notes": ["These values belong to the calculated collinear order, which may well not be the real one, and another order would have others.", "Spin–orbit coupling is added to the collinear state by second variation. In r²SCAN the spin moments within atomic spheres are Mn ±4.53 μB. This calculation leaves out the U, so its moments and gap differ from the ground state's. Without spin–orbit coupling, and on a rough k-mesh, the gap is about 3.0 eV.", "The anisotropy is for 0 K, and includes the dipolar energy. We haven't tested the orbital moments against measurements.", "The remaining notes are on the crystal's structure and ground state.", "In our tests on five chlorides and bromides, the gap in r²SCAN with a U was up to 1.5 eV too narrow.", "r²SCAN+U+rVV10 can choose the wrong magnetic order, or give one to a crystal that really has none."], "values": {"anisotropy_constant_MJ_per_m3": 0.0076, "anisotropy_energy_meV_per_magnetic_atom": 0.012, "easy_axis": "[0 0.23 1]", "hard_axis": "[210]", "direction_is_clear_of_the_known_error": false, "orbital_moments_μB": {"spins along [0 0.23 1]": {"Mn": 0.012}, "spins along [0 1 −0.28]": {"Mn": 0.012}}}, "structure": {"cell": {"a": 6.827, "c": 6.275}, "sites": [["Cd", "2c", "1/3", "2/3", 0], ["Mn", "1a", 0, 0, 0], ["Br", "6k", 0.3251, 0, 0.2471]], "relaxed_in": "r²SCAN+U+rVV10 (U = 1.7 eV on Mn)", "starting_structure": "a calculated one, made by putting other elements into a structure from the Materials Project or the Crystallography Open Database and relaxing it with the learned potential PET-OMat"}, "ground_state": {"method": "r²SCAN+U+rVV10", "program": "dft", "energy_above_hull_meV_per_atom": 3, "magnetic_order": "antiferromagnetic"}, "notes_on_the_results": {"notes": ["In the calculated order, spins are parallel out to 6.27 Å, and opposed in 2/3 of the Mn–Mn pairs at 6.83 Å and in 2/3 at 9.27 Å. The real crystal's pattern can be another.", "The easiest direction comes out as [0 0.23 1]. Spins along [0 1 −0.28] cost 0.0121 meV per magnetic atom more, and along [210], the hardest, 0.0434. The barrier between the first two is K = 0.0076 MJ/m³. K is less than semilocal functionals usually miss by in an insulator, so which direction is easier isn't settled. The order has less symmetry than the crystal, and this is for the domain whose spins are reversed by the shortest step along [110] and kept by that along b.", "In meV per magnetic atom, the energy along [0 1 −0.28] less that along [0 0.23 1] is made of +0.0075 from spin–orbit coupling in second variation and +0.0046 from the dipolar fields between the atoms (without a sample's shape). Half the change in each element's spin–orbit energy is Cd −0.0012, Mn +0.0023, Br +0.0055. That splits what two elements cause together equally between them, and would add up to the first part if second order were exact.", "Orbital moments are means over a site's atoms, projected on orthogonalised (Löwdin) atomic orbitals, in second variation, and positive where parallel to the atom's spin.", "The dipolar part is summed over the spin density of the run without spin–orbit coupling. It leaves out each atom's field on itself, taking an atom to be all the points that lie nearest to it. With touching spheres as the atoms, it would be +0.0047 meV per magnetic atom, in place of +0.0046.", "In its projected form, r²SCAN sees the spin density only along the direction that is being tested, so a tilt of the spins away from that direction has no exchange field.", "The finest k-mesh has 144 points, with a smearing of 0.05 eV. The directions are compared by their free energies at that smearing. The PAW data and the cutoff, of 528 eV, are the defaults of the DFT code."]}, "run_times": {"this_property": ["r²SCAN single point (18 atoms, 18 k-points, spin-polarised): 10 s on 8 vCPUs (Intel Xeon).", "NumPy and SciPy, dipolar sum over the spin density: 10 s on 8 vCPUs (Intel Xeon).", "r²SCAN single point with force-theorem magnetic anisotropy, continued from the converged state, 2 runs (18 atoms, 18 k-points, spin-polarised): 34 s and 1.8 min (144-point k-mesh for the non-self-consistent bands) on 8 vCPUs (Intel Xeon).", "Together these used 21 vCPU-minutes."]}}